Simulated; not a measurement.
{"formula": "LaIrGe", "space_group": "P6_3/mmc", "property": "optical response and colour of a metal", "method": {"name": "r²SCAN", "program": "dft", "known_error": "In our tests on 21 metals, its reflectance near 633 nm missed the measured one by 4 percentage points in the median, but by 19 to 28 in copper, TiN and AuAl₂, and in an earlier test by 38 in VN."}, "notes": ["The spectrum is that of independent particles, without local fields or spin–orbit coupling. The free electrons' damping isn't calculated, but taken as 0.1 eV. The transitions between bands are smeared by 0.1 eV, and their lifetimes, which would smooth peaks and dips, are left out.", "A reflectance is a flat surface's at normal incidence, and the colour is that of its mirror reflection in daylight. They and ε are means over polarisations. The film is free-standing and has that mean ε, and the sunlight is AM1.5G. The sphere is far smaller than the wavelength, and a value for a range is a mean over photon energy. The dip is the lowest clear local minimum from 390 to 750 nm, and its place is only rough.", "r²SCAN misplaces the f levels of La, so the transitions from or to them are unreliable.", "The lowest plasmon is taken as the first energy at which ε₁ rises through zero with an ε₂ under 2, or under 5 if that zero is sharp. The strongest peak of energy loss can lie far higher. Over 8 eV ε₁ often grazes zero, so the plasmon can be many eV wide, and another zero could have counted. Its energy hasn't been tested against measurement."], "caution": "The crystal's structure or ground state is in some doubt; see the notes after the results.", "values": {"unscreened_plasma_energy_of_free_electrons_eV": 4.06, "least_unscreened_plasma_energy_over_polarisations_eV": 3.38, "polarisation_of_plasmon_and_onset": "across c", "lowest_plasmon_eV": 13.97, "interband_onset_eV": null, "reflectance_percent": {"450 nm": 51, "550 nm": 46, "633 nm": 49, "650 nm": 49}, "permittivity_at_633_nm": {"ε1": -0.6, "ε2": 14}, "dip_in_reflectance": {"wavelength_nm": 520, "reflectance_percent": 45}, "interband_ε2": {"0.5 eV": 60, "0.75 eV": 49, "1 eV": 37, "1.25 eV": 19, "1.5 eV": 13, "2 eV": 13, "3 eV": 12, "5 eV": 7.2}, "plasmonic_quality_−ε1/ε2_at_633_nm": 0.04, "colour_CIELAB": {"L*": 74, "a*": 4, "b*": -2, "C*": 5}, "sunlight_absorbed_by_an_opaque_piece_percent": 43, "daylight_through_a_10_nm_film_percent": 33, "width_of_hyperbolic_range_eV": 0.0, "absorption_of_a_small_sphere_in_water_um2_per_um3": {"400 to 700 nm": 17, "700 to 1350 nm": 6.8}, "mean_interband_ε2_from_800_to_2500_nm": 34}, "structure": {"cell": {"a": 4.258, "c": 8.607}, "sites": [["La", "2a", 0, 0, 0], ["Ir", "2c", "1/3", "2/3", 0.25], ["Ge", "2d", "1/3", "2/3", 0.75]], "relaxed_in": "r²SCAN", "starting_structure": "a calculated one from the Alexandria database"}, "ground_state": {"method": "r²SCAN", "program": "dft", "energy_above_hull_meV_per_atom": 33, "magnetic_order": "none"}, "notes_on_the_results": {"notes": ["The free electrons' plasma energy is 4.06 eV (4.4 across c and 3.4 along c). The plasmon is given for light polarised across c, where the crystal conducts best. That polarisation's ε₁ first rises through zero at 2.40 eV, but with an ε₂ of 13 that is too damped to count as a plasmon. The lowest zero that is sharp, or has little loss, is the plasmon at 13.97 eV. By axis, the lowest plasmons are: none under 8 eV (a zero at 2.40 eV is too damped) across c and 4.28 eV (a zero at 0.83 eV is too damped) along c.", "Up to 8 eV, the mean ε₂ of the transitions between bands has a local peak of 7.5 at 5.2 eV. For light polarised across c, the ε₂ of the transitions between bands is already over 1 at 0.3 eV, the lowest energy that is looked at, so no onset is given. A clear window, in which it stays under 1 just above the plasmon, is looked for only where the plasmon lies under 5 eV.", "At 633 nm, by axis, ε is −4.4 + 15i across c and 7.0 + 10i along c. Depending on the polarisation, it reflects 56% across c and 36% along c, a contrast of 20 points.", "Between 0.5 and 5 eV, a small sphere of it in water absorbs with its most prominent peak at 3.92 eV, where its cross-section for each volume is 67 μm² per μm³ and ε is −1.7 + 4.9i for the polarisation that absorbs most. The sphere's plasmon needs ε₁ near −3.5 and a small ε₂.", "From 1.40 eV to 2.39 eV, ε₁ is negative for one polarisation and positive for another, and that is the widest of several such stretches. But to count as hyperbolic it has to be larger in size than ε₂ in both, and no such range is 0.05 eV wide. Within that stretch it comes nearest at 1.73 eV, where ε is −5.2 + 16i across c and 3.5 + 10i along c.", "The remaining notes are on the crystal's structure and ground state.", "The crystal lies 33 meV per atom above another structure of this formula, one built by analogy with a form of LaIrSi, in space group P2_13.", "Another structure of this formula, one from the Materials Project in space group I4_1md, lies 26 meV per atom below the crystal."]}, "run_times": {"this_property": ["r²SCAN single point with independent-particle optics (6 atoms, 500 k-points, 117 bands, k·p interpolation between the k-points): 2.0 min on 4 vCPUs (Intel Xeon)."]}}